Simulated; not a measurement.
{"material": "amorphous Fe₆₀Co₂₀P₂₀", "nominal_atomic_percent": {"Co": 20.0, "Fe": 60.0, "P": 20.0}, "how_its_cells_were_made": "The learned potential PET-OMat-S 1.0 cooled 4 melts of about 100 atoms (starting temperature 1500 to 1600 K) at 16 to 18 K/ps, with its pressure corrected to DFT's, to 45% of their starting temperature, and then to 300 K in a few ps. VASP, in r²SCAN at one k-point, with collinear spin from a ferromagnetic start, then relaxed each glass's atoms and volume at 0 K. So fast a quench leaves more disorder than a real glass has, and the composition may really crystallise or unmix.", "cell": "Number 4 of 4. One cell's values scatter about the glass's.", "atoms_in_the_cell": {"Co": 20, "Fe": 60, "P": 20}, "structure": {"method": "A learned potential's quench, relaxed in r²SCAN by VASP.", "cubic_cell_side_angstrom": 10.499, "positions_angstrom": {"Co": [[9.9, 7.65, 3.82], [3.27, 5.03, 7.63], [7.64, 2.95, 9.23], [5.75, 4.22, 7.98], [0.01, 3.49, 6.25], [1.86, 1.37, 2.53], [0.38, 5.14, 1.03], [5.21, 8.56, 6.47], [5.42, 8.65, 9.48], [10.24, 3.07, 2.19], [8.49, 1.97, 0.75], [5.15, 2.06, 9.21], [1.32, 6.03, 4.06], [2.76, 9.68, 9.41], [2.84, 9.46, 6.73], [0.16, 9.3, 0.03], [7.18, 6.73, 10.35], [4.68, 6.09, 9.45], [8.81, 3.22, 4.36], [0.63, 8.61, 8.12]], "Fe": [[9.66, 9.95, 4.9], [1.1, 7.3, 1.54], [1.79, 5.48, 9.55], [8.37, 8.15, 6.17], [4.61, 3.04, 4.12], [2.32, 3.96, 5.57], [3.16, 5.19, 1.07], [4.48, 0.58, 5.57], [5.17, 8.69, 2.08], [3.57, 3.71, 9.61], [9.25, 5.35, 2.92], [2.51, 9.57, 1.73], [8.09, 3.78, 6.78], [7.07, 0.34, 9.63], [7.31, 3.32, 2.29], [4.78, 4.97, 5.63], [4.77, 0.01, 8.0], [10.41, 2.96, 10.01], [9.6, 2.16, 7.86], [1.12, 5.7, 6.86], [0.86, 0.66, 8.7], [1.76, 10.27, 4.53], [8.5, 8.66, 9.25], [3.56, 7.83, 0.3], [8.96, 10.37, 7.45], [6.76, 1.55, 7.3], [0.27, 1.01, 0.97], [3.15, 6.88, 5.7], [9.97, 6.72, 9.83], [8.83, 1.09, 3.09], [6.59, 1.72, 4.24], [0.34, 1.74, 4.44], [7.03, 5.88, 6.25], [0.02, 9.69, 2.63], [4.06, 2.71, 6.97], [7.13, 6.15, 2.19], [6.82, 7.25, 8.1], [2.24, 3.68, 3.07], [9.83, 4.71, 8.42], [4.13, 0.58, 2.96], [9.07, 7.56, 1.42], [4.22, 2.65, 1.5], [1.92, 1.52, 6.51], [2.63, 1.19, 0.23], [7.26, 10.25, 5.49], [1.55, 3.34, 8.08], [4.76, 0.01, 0.39], [7.82, 8.93, 3.21], [8.69, 10.07, 1.1], [5.49, 7.04, 4.13], [6.94, 4.61, 4.27], [5.05, 4.82, 2.63], [9.51, 5.7, 5.54], [8.59, 4.68, 0.56], [3.09, 7.59, 8.1], [0.95, 8.01, 5.81], [6.6, 0.47, 2.06], [3.67, 8.88, 4.36], [3.36, 7.07, 2.68], [5.93, 4.35, 0.2]], "P": [[6.08, 3.24, 5.92], [6.3, 2.07, 0.51], [7.6, 5.14, 8.88], [0.6, 10.24, 6.62], [0.28, 4.14, 4.14], [9.33, 0.61, 9.63], [1.57, 7.76, 9.88], [4.94, 6.47, 7.22], [3.4, 5.31, 4.0], [8.71, 1.51, 5.73], [6.96, 8.79, 0.73], [3.03, 1.38, 8.52], [6.85, 9.53, 7.67], [7.89, 6.8, 4.28], [9.74, 6.98, 7.53], [2.79, 1.85, 4.52], [1.57, 8.2, 3.58], [5.17, 6.46, 1.09], [1.8, 3.23, 0.9], [5.73, 9.73, 4.04]]}}, "density": {"method": "The volume that VASP's r²SCAN gave after the learned potential's quench.", "known_error": "Against 31 measured amorphous metals it was 3% high on average, and its root-mean-square error in a change was 9%.", "g_per_cm3": 7.39}}